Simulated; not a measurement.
{"property": "XPS core-level shifts at a defect", "host": "monoclinic ZrO₂", "formula": "ZrO2", "space_group": "P2_1/c", "defect": "F on a site of O", "symbol": "F_O(+1)", "charge": 1, "series": ["Core-level shifts of the host's atoms around a guest on a site of O in monoclinic ZrO₂"], "method": "Every value is calculated by DFT, and not measured, in the plane-wave PAW program VASP 6.6.1. The cell has 144 sites, on a lattice from r²SCAN in our DFT code, with one mean-value k-point, a cutoff of 410 eV and the PAW files F, O and Zr_sv. The start is the lowest state of this charge in an earlier search of many sites, shapes and spins, in r²SCAN and HSE06. Its relaxation is in the meta-GGA r²SCAN, as a closed shell. That state's bonds, charges and core levels are used to choose at most three atoms, within 5.5 Å of the defect. On that structure, r²SCAN, the screened hybrid HSE06 and the GGA PBEsol give each one's binding energy as the difference of two total energies (ΔSCF), without and with a whole core hole. Its electron leaves the cell, the valence electrons relax, and the atoms and the other core electrons are held. The hole has no spin, and there is no spin–orbit coupling. Such an energy holds a constant of the PAW file, so only its shift is given, from a reference in the same supercell. Our own code aligns each cell with the perfect one by its far atoms' core levels, and takes out the potential of a charged defect's images, as Kumagai and Oba's point charges (Phys. Rev. B 89, 195205) in the crystal's calculated static permittivity. Bader charges are from critic2, with the smooth valence density summed in the whole density's basins, so they can differ from all-electron ones. The warm-ups start from neutral atoms' density, which in a charged cell draws a harmless warning from VASP's mixer (BRMIX).", "definitions": "A positive shift is to a higher binding energy. It's that between two peaks of one sample, with one Fermi level, in the limit of few defects. A defect that moves the Fermi level also moves all the peaks together, which isn't counted. A charged defect's own potential is counted, with no screening by free carriers or by a nearby defect of the other sign. The initial-state part is from the Kohn–Sham core level in the ground state, and the screening part is the rest, which is negative where the electrons screen the hole better than at the reference. The final state is the one that an SCF with a closed shell reached, and there are no satellites, widths or intensities. Few atoms lie beside a dilute defect, so a shift doesn't show that its peak could be seen. A small v is a vacancy.", "lab_check": "This method missed its lab check, whose mark was a mean miss of 25%. On 36 shifts of a host's atom with one or two known bonds changed, r²SCAN's mean miss was 0.63 eV, or 56% of the measured shifts' mean size (59% in HSE06 and 52% in PBEsol). Of the 34 that were measured at 0.3 eV or more, it gave 33 the right sign and 1 almost no shift, but it gave the smaller shift of Si–H in silicon the wrong sign. All are lines of O, C, Si, Ge or As, so no metal's line was checked, and none was measured at a lone defect in a bulk crystal. They are of the same bond at a surface, at an interface or in a film, where its strain, screening and charge differ. Our shift was too large in 13 of the 14 where our defect was charged (mostly O–H), and too small in 15 of the 22 where it was neutral. On 6 shifts between two forms of a guest, mostly in heavily doped or implanted samples, r²SCAN's mean miss was 2.55 eV (89%), with every sign right. Most of that miss is from two shifts in SiO₂ between forms of opposite charge, which it made about 2.5 times too large.", "known_error": "In our tests in r²SCAN, a cell about twice as large moved 35 shifts at 16 charged defects by a mean 0.02 eV (1.5% of their mean size) and at most 0.08, and 12 shifts at 6 neutral ones by a mean 0.04 eV (6%) and at most 0.15, at a deep defect in silicon. A cutoff of 600 eV with harder PAW files for the light elements moved 20 shifts by a mean 0.01 eV (0.7%). Like atoms' core levels in the perfect cells differ by up to 0.04 eV, and mostly by under 0.01, so a shift of under 0.1 eV means little. Searching 61 defects again, with three times the random moves, found a lower state at 7 of their 183 stable charges (4%).", "notes": ["F's own line isn't given, as this defect is the reference for F's other forms in this crystal."], "lines": [{"line": "Zr 3d", "atom": "Zr3", "which": "the Zr whose bonds the defect changes most, or one of several such, which is on or near a site of its own, 2.2 Å from the nearest part of the defect", "neighbours_in_r²SCAN": "6 O at 2.05 to 2.24 Å and 1 F at 2.20 Å", "Bader_charge_in_r²SCAN_e": 2.68, "against": "the line of Zr in the perfect crystal", "shift_eV": {"r²SCAN": 0.48, "HSE06": 0.51, "PBEsol": 0.46}, "agreement_between_methods": "The three methods agree on the sign. They span 0.05 eV, or 10% of their mean size.", "parts_in_r²SCAN_eV": {"initial_state": 0.45, "screening": 0.03}, "alignment_and_images_included_in_r²SCAN_eV": 0.16, "reference_sites_in_r²SCAN": [{"neighbours": "7 O at 2.05 to 2.27 Å", "Bader_charge_e": 2.66}]}, {"line": "O 1s", "atom": "O20", "which": "of the O at and around the defect, the one with the largest initial-state shift, which is on or near a site of its own, 4.3 Å from the nearest part of the defect", "neighbours_in_r²SCAN": "4 Zr at 2.12 to 2.30 Å", "Bader_charge_in_r²SCAN_e": -1.35, "against": "the line of O on the same kind of site in the perfect crystal", "shift_eV": {"r²SCAN": 0.4, "HSE06": 0.41, "PBEsol": 0.39}, "shift_from_the_mean_line_of_all_its_sites_eV": {"r²SCAN": 0.63, "HSE06": 0.66, "PBEsol": 0.61}, "agreement_between_methods": "The three methods agree on the sign. They span 0.02 eV, or 5% of their mean size.", "parts_in_r²SCAN_eV": {"initial_state": 0.37, "screening": 0.03}, "alignment_and_images_included_in_r²SCAN_eV": 0.14, "reference_sites_in_r²SCAN": [{"is_this_atom's": true, "share": 0.5, "neighbours": "4 Zr at 2.15 to 2.27 Å", "Bader_charge_e": -1.36, "shift_from_the_mean_eV": 0.22}, {"share": 0.5, "neighbours": "3 Zr at 2.05 to 2.16 Å", "Bader_charge_e": -1.3, "shift_from_the_mean_eV": -0.22}]}], "structure_in_r²SCAN": {"shape": "One F lies on a 3-fold site of O, with 3 Zr at 2.17 to 2.30 Å and 6 O at 2.50 to 2.80 Å. The site of O that holds F is of kind 2 of 2, which has 3 Zr at 2.05 to 2.16 Å in the perfect crystal.", "largest_force_eV_per_Å": 0.03, "triplet_above_the_closed_shell_at_this_structure_and_k_point_eV": 4.27, "nearest_and_most_shifted_atoms": {"columns": "atom, x, y and z (Å from the defect's middle), Bader charge (e), and initial-state shift (eV; O 1s and Zr 3d) from its own site in the perfect crystal, or for one of the defect's own atoms from its reference", "rows": ["F1 0.000 0.000 0.000 -0.80 –", "Zr2 -1.790 1.193 -0.281 +2.67 +0.35", "Zr3 1.324 -1.585 -0.743 +2.68 +0.45", "Zr4 0.840 0.740 2.009 +2.67 +0.35", "O5 2.280 -0.443 0.924 -1.36 +0.31", "O6 -0.899 1.788 1.596 -1.30 +0.22", "O7 0.475 -0.785 -2.549 -1.30 +0.20", "O8 -0.367 -0.793 2.629 -1.30 +0.19", "O9 -0.461 -2.564 -0.965 -1.30 +0.22", "O10 -0.469 2.575 -1.000 -1.30 +0.22", "O11 -2.332 -0.336 -1.662 -1.35 +0.21", "O12 -2.752 -0.411 0.957 -1.36 +0.18", "O13 1.887 2.231 0.721 -1.36 +0.20", "O14 2.834 -0.371 -1.683 -1.36 +0.19", "O15 1.936 -3.002 0.706 -1.35 +0.23", "Zr16 3.485 1.128 -0.276 +2.66 +0.17", "O17 -3.263 2.271 0.720 -1.34 +0.33", "O18 -2.836 2.199 -1.899 -1.35 +0.27", "O19 1.483 2.185 3.359 -1.35 +0.29", "O20 2.341 -3.034 -1.914 -1.35 +0.37"]}, "primitive_cell_Å": ["5.1534 0.0000 -0.0098", "0.0000 5.2249 0.0000", "-0.8617 0.0000 5.2606"], "supercell_matrix": [[-1, -2, -1], [1, -2, 1], [-2, 1, 1]], "nearest_image_Å": 12.5}, "run_times": ["r²SCAN relaxation in VASP, with core levels and a triplet's single point (144 atoms): 848 s on 16 vCPUs (AMD EPYC).", "r²SCAN relaxation of the perfect cell in VASP, with core levels and Bader charges (144 atoms): 405 s on 16 vCPUs (AMD EPYC).", "r²SCAN single point in VASP, and its Bader charges in critic2, 2 runs (144 atoms): 243 to 312 s each on 16 vCPUs (AMD EPYC).", "r²SCAN single points without a core hole and with each, in VASP, from a semilocal warm-up, 3 runs (144 atoms): 557 to 598 s each on 16 vCPUs (AMD EPYC).", "HSE06 single point without a core hole, in VASP, from a semilocal warm-up, 2 runs (144 atoms): 1,351 to 1,397 s each on 16 vCPUs (AMD EPYC).", "HSE06 single point with a core hole, in VASP, from a semilocal warm-up, 5 runs (144 atoms): 1,145 to 1,797 s each on 16 vCPUs (AMD EPYC).", "PBEsol single points without a core hole and with each, in VASP, from a semilocal warm-up, 3 runs (144 atoms): 239 to 685 s each on 16 vCPUs (AMD EPYC).", "PBEsol single point without a core hole, in VASP, from a semilocal warm-up (144 atoms): 140 s on 16 vCPUs (AMD EPYC)."]}